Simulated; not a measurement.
{"formula": "VNi9Zn2", "space_group": "P4/mmm", "property": "Bader charges", "method": {"name": "r²SCAN, with Bader's analysis of the density", "program": "our DFT code", "known_error": "In our tests on over 100 crystals, our DFT code's and VASP's mean charges of an element differed by 0.01 e in the median, and by about 0.3 e at most, in perchlorates, where our DFT code's match a calculation with all the electrons."}, "notes": ["Sites are numbered by element in the order of the structure's list, and are given only where an element's atoms differ by 0.05 e or more.", "A Bader charge is not an oxidation state: in a salt it's usually smaller, and in an alloy it also counts how the atoms share the space.", "Our own script averages the atoms' charges, and gives any maximum of the density on a bond between two like atoms of a non-metal or metalloid to those atoms.", "Electrons between the atoms, as in an electride, count as an atom's unless the density has a maximum there.", "The remaining notes are on the crystal's structure and ground state.", "r²SCAN can give a metal moments that are too large, or that the real one lacks, and can choose the wrong order."], "caution": "The crystal's structure or ground state is in some doubt; see the notes after the results.", "structure": {"cell": {"a": 3.525, "c": 10.564}, "sites": [["V", "1a", 0, 0, 0], ["Ni", "1c", 0.5, 0.5, 0], ["Ni", "2e", 0, 0.5, 0.5], ["Ni", "2h", 0.5, 0.5, 0.3322], ["Ni", "4i", 0, 0.5, 0.1624], ["Zn", "2g", 0, 0, 0.3332]], "relaxed_in": "r²SCAN", "starting_structure": "a calculated one, made by putting other elements into a structure from the Materials Project or the Crystallography Open Database and relaxing it with the learned potential PET-OMat"}, "values": {"mean_charges_e": {"V": 1.17, "Ni": -0.2, "Zn": 0.31}, "charges_of_unlike_sites_e": {"Ni1": -0.36, "Ni2": -0.1, "Ni3": -0.11, "Ni4": -0.26}, "mean_basin_volumes_Å3": {"V": 8.9, "Ni": 11.3, "Zn": 10.5}}, "ground_state": {"method": "r²SCAN", "program": "our DFT code", "energy_above_hull_meV_per_atom": 6, "magnetic_order": "ferromagnetic", "kind_of_order_is_decided_in_this_method": false}, "notes_on_the_results": {"notes": ["The remaining notes are on the crystal's structure and ground state.", "The magnetic order is undecided, since the lowest states are too close to rank with confidence."]}, "run_times": {"this_property": ["Our DFT code, r²SCAN single point with Bader charges (12 atoms, 784 k-points, spin-polarised): 47 s on 16 vCPUs (AMD EPYC)."]}}